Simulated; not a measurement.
{"formula": "SrSn2F6", "space_group": "C2/c", "property": "Bader charges", "method": {"name": "r²SCAN, with Bader's analysis of the density", "program": "our DFT code", "known_error": "In our tests on over 100 crystals, our DFT code's and VASP's mean charges of an element differed by 0.01 e in the median, and by about 0.3 e at most, in perchlorates, where our DFT code's match a calculation with all the electrons."}, "notes": ["A Bader charge is not an oxidation state: in a salt it's usually smaller, and in an alloy it also counts how the atoms share the space.", "Our own script averages the atoms' charges, and gives any maximum of the density on a bond between two like atoms of a non-metal or metalloid to those atoms.", "The values leave out spin–orbit coupling.", "The remaining notes are on the crystal's structure and ground state.", "The gap of a halide in r²SCAN is typically 25 to 35% too narrow, by our tests."], "caution": "The crystal's structure or ground state is in some doubt; see the notes after the results.", "structure": {"cell": {"a": 9.758, "b": 11.826, "c": 5.531, "beta": 106.26}, "sites": [["Sr", "4e", 0, 0.131, 0.25], ["Sn", "8f", 0.1793, 0.3903, 0.074], ["F", "8f", 0.1343, 0.1992, 0.9556], ["F", "8f", 0.142, 0.3145, 0.3831], ["F", "8f", 0.1463, 0.0321, 0.6404]], "relaxed_in": "r²SCAN", "starting_structure": "a calculated one from the Alexandria database"}, "values": {"mean_charges_e": {"Sr": 1.75, "Sn": 1.55, "F": -0.81}, "mean_basin_volumes_Å3": {"Sr": 16.7, "Sn": 23.9, "F": 14.8}}, "ground_state": {"method": "r²SCAN", "program": "our DFT code", "energy_above_hull_meV_per_atom": 38, "magnetic_order": "none"}, "notes_on_the_results": {"notes": ["The remaining notes are on the crystal's structure and ground state.", "The crystal lies 38 meV per atom above another structure of this formula, one built by analogy in space group P-1."]}, "run_times": {"this_property": ["Our DFT code, r²SCAN single point with Bader charges (18 atoms, 144 k-points): 12 s on 16 vCPUs (AMD EPYC)."]}}